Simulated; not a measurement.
{"formula": "MgFeCr4O8", "space_group": "Cm", "property": "piezoelectric response", "method": {"name": "r²SCAN+U (U = 2.5 eV on Fe and 1 eV on Cr), from the Berry phases and stresses of strained cells, the Born charges and the vibrations at Γ, at 0 K, with those charges from Berry phases, and with the electronic permittivity in HSE06, in its magnetic order", "program": "dft", "known_error": "In our tests of r²SCAN on three crystals like wurtzite, d₃₃ was 2 to 20% from the measured one, and a soft crystal's coefficients, or those whose electrons' and atoms' parts largely cancel, can be much further off; none of those tests was on a magnet."}, "notes": ["Perturbation theory here doesn't take r²SCAN with spin, so the electronic permittivity, on which k² and g rest in part, is HSE06's. In our tests HSE06's electronic permittivity was 5% below the measured one in MnO, and 7 to 25% below PBEsol+U's in four oxides.", "The coefficients are the independent ones of one domain, in Voigt's notation, with x along a and y in the plane of a and b. e is for a held strain, and d for a free crystal. Both change sign in the inverted crystal.", "The remaining notes are on the crystal's structure and ground state.", "In our tests on oxides, the gap in r²SCAN with a U missed measured ones by 0.5 eV on average, and was about as often too wide as too narrow.", "r²SCAN+U can choose the wrong magnetic order, or give one to a crystal that really has none.", "With a U, an order of the d orbitals can distort a crystal far more than it really does."], "caution": "The crystal's structure or ground state is in some doubt; see the notes after the results.", "structure": {"cell": {"a": 10.237, "b": 5.92, "c": 5.873, "beta": 124.46}, "sites": [["Mg", "2a", 0, 0, 0], ["Fe", "2a", 0.2491, 0, 0.7506], ["Cr", "2a", 0.6253, 0, 0.3752], ["Cr", "2a", 0.6247, 0, 0.8755], ["Cr", "4b", 0.3741, 0.2502, 0.3749], ["O", "2a", 0.3888, 0, 0.1626], ["O", "2a", 0.3892, 0, 0.616], ["O", "2a", 0.8613, 0, 0.1341], ["O", "2a", 0.8624, 0, 0.5922], ["O", "4b", 0.1098, 0.2729, 0.611], ["O", "4b", 0.137, 0.2706, 0.1373]], "relaxed_in": "r²SCAN+U (U = 2.5 eV on Fe and 1 eV on Cr)", "starting_structure": "a calculated one from the Materials Project"}, "values": {"largest_longitudinal_e_C_per_m2": 0.2, "largest_longitudinal_d_pC_per_N": 1.1, "largest_shear_d_pC_per_N": 3.0, "size_of_hydrostatic_d_pC_per_N": 0.1, "largest_longitudinal_g_mV_m_per_N": 10.6, "largest_thickness_coupling_k2_percent": 0.1, "largest_shear_thickness_coupling_k2_percent": 0.7, "largest_clamped_film_e31f_C_per_m2": 0.29, "largest_harvesting_figure_GPa": 0.87, "e_C_per_m2": {"e11": 0.06, "e12": 0.07, "e13": -0.14, "e15": -0.03, "e24": -0.16, "e26": -0.23, "e31": -0.14, "e32": -0.03, "e33": 0.16, "e35": 0.09}, "d_pC_per_N": {"d11": 0.3, "d12": 0.4, "d13": -0.7, "d15": -0.4, "d24": -1.5, "d26": -2.6, "d31": -0.7, "d32": -0.2, "d33": 0.9, "d35": 1.1}, "elastic_constants_GPa": {"C11": 293, "C12": 139, "C13": 130, "C22": 310, "C23": 129, "C33": 319, "C44": 63.1, "C55": 67.5, "C66": 72.6, "C15": -12.7, "C25": 22.0, "C35": 9.5, "C46": 24.7}}, "ground_state": {"method": "r²SCAN+U", "program": "dft", "energy_above_hull_meV_per_atom": 2, "magnetic_order": "ferrimagnetic", "kind_of_order_is_decided_in_this_method": false}, "notes_on_the_results": {"notes": ["The longitudinal e is largest in size along (x, y, z) = (0.46, 0.82, 0.34), at −0.20 C/m². Of that, +0.11 comes from the electrons with the atoms held, and −0.31 from the atoms' shifts, to which the vibration at 154 cm⁻¹ (76% Fe, 13% Cr and 11% O, by kinetic energy) gives −0.38.", "A plate's most nearly longitudinal thickness vibration has a coupling k² of up to 0.1%, with the plate's normal along (x, y, z) = (0.48, 0.81, 0.34). Along it, the static permittivity with the cell held is 11.2, and the stiffness against stretching is 320 GPa. A shear thickness vibration's k² is up to 0.7%, with the normal along b. Its motion is along (x, y, z) = (0.77, 0.00, 0.64), with an e of 0.28 C/m² in size and a stiffness at zero field of 93.0 GPa. The static permittivity along that normal is 12.5.", "In a film that its substrate holds in the plane, the transverse coefficient e₃₁,f, which is the charge on its faces for a stretch in the plane, is up to 0.29 C/m² in size, with the film's normal along (x, y, z) = (0.51, 0.76, 0.39). With that normal, e₃₁,f is +0.29 C/m² for a stretch along (x, y, z) = (−0.60, 0.64, −0.47), against +0.06 for one across that. Of the +0.29, −0.11 comes from the electrons with the atoms held, and +0.40 from the atoms' shifts, to which the vibration at 154 cm⁻¹ (76% Fe, 13% Cr and 11% O, by kinetic energy) gives +0.51. The harvesting figure e₃₁,f²/ε is up to 0.87 GPa, with the normal along (x, y, z) = (0.53, 0.75, 0.39), where the film's relative permittivity is 10.9.", "In size, the largest longitudinal d is 1.1 pC/N, along (x, y, z) = (0.48, 0.82, 0.32). The largest voltage coefficient g of a plate with electrodes on its faces, which is d over the free crystal's permittivity, both along its normal, is 10.6 mV m/N, along (x, y, z) = (0.52, 0.78, 0.34). The largest shear coefficient of any cut is 3.0 pC/N in size, with the field along b, and the shear in a plane that contains the field. The hydrostatic coefficient, which is the polarisation that an equal pressure on all sides gives, is 0.1 pC/N in size.", "For comparison, the crystal was relaxed again and calculated wholly in PBEsol, with a U of 2.8 eV on Cr and 3.5 eV on Fe. Its volume there is 0.5% smaller. Its gap on the k-mesh is then 1.95 eV. That gives a largest longitudinal e of 0.11 C/m² and d of 0.7 pC/N. That relaxation, and any run in PBEsol with phonons or Berry phases, count in this record's times, but not in its values.", "The remaining notes are on the crystal's structure and ground state.", "The crystal's structure is within 0.1 Å of space group F-43m.", "The crystal's relaxation began in space group F-43m with 14 atoms in the primitive cell, and didn't keep that symmetry.", "The magnetic order is undecided, since the lowest states are too close to rank with confidence.", "The gap depends on the order: in r²SCAN+U and on the same k-points, another state, with opposed spins and no net moment, has a gap that is 0.25 eV wider.", "The magnetic order is in doubt, since the runs that ranked the orders may have filled the orbitals differently."]}, "run_times": {"this_property": ["r²SCAN+U finite-difference Γ-point phonons with their ground state (14 atoms, 5×5×5 k-mesh, spin-polarised): 2.8 min on one H100 GPU.", "r²SCAN+U single point with Berry-phase polarisation, 46 runs (14 atoms, 5×5×5 k-mesh, spin-polarised): 50 s to 7.1 min each on 4 vCPUs, summing to 2.1 h.", "r²SCAN+U single point with Berry-phase polarisation, 14 runs (14 atoms, 5×5×5 k-mesh, spin-polarised): 34 s to 1.9 min each on 16 vCPUs, summing to 13 min.", "HSE06 single point (14 atoms, 3×3×3 k-mesh, spin-polarised): 66 s on 16 vCPUs (AMD EPYC).", "HSE06 DFPT permittivity and Born charges with their ground state (14 atoms, 3×3×3 k-mesh, spin-polarised): 9.2 min on 16 vCPUs (AMD EPYC).", "PBEsol+U single point, 4 runs (14 atoms, spin-polarised): from 8 s (48 k-points, light settings) to 29 s (4×4×4 k-mesh) on 4 vCPUs, summing to 79 s.", "PBEsol+U search for the lowest filling of the orbitals, 2 runs (14 atoms, 16 k-points, spin-polarised, light settings): 4 to 58 s each on 4 vCPUs.", "PBEsol+U relaxation (14 atoms, 4×4×4 k-mesh, spin-polarised, 6 steps): 30 s on 4 vCPUs (Intel Xeon 6975P-C).", "PBEsol+U relaxation (14 atoms, 294 k-points, spin-polarised, 2 steps): 19 s on 16 vCPUs (AMD EPYC).", "PBEsol+U single point with band energies, 3 runs (14 atoms, 294 k-points, spin-polarised): from 43 s (bands at 15 k-points) to 61 s (bands at 136 k-points) on 4 vCPUs, summing to 2.7 min.", "PBEsol+U DFPT Γ-point phonons, permittivity and Born charges with their ground state (14 atoms, 5×5×5 k-mesh, spin-polarised): 2.3 h on 4 vCPUs (Intel Xeon 6975P-C).", "PBEsol+U single point with Berry-phase polarisation, 7 runs (14 atoms, 6×6×6 k-mesh, spin-polarised): 95 s to 5.8 min each on 4 vCPUs, summing to 25 min.", "PBEsol+U single point with Berry-phase polarisation, 2 runs (14 atoms, 6×6×6 k-mesh, spin-polarised): 59 s to 2.0 min each on 16 vCPUs.", "Together these used 27 vCPU-hours and 2.8 min of an H100."]}}